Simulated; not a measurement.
{"formula": "KNd(SO4)2", "space_group": "P2_1/c", "property": "effective masses", "method": {"name": "r²SCAN without spin–orbit coupling or phonons, as the bare bands' conductivity masses, averaged over each edge's carriers at 300 K", "program": "Our DFT code and BoltzTraP2 26.3.1"}, "notes": ["A carrier's mass is the harmonic mean over directions.", "The distance to the next band is the least at one k-point, among the states within 0.1 eV of the edge.", "A density-of-states mass gives the effective density of states at 300 K, and can lie under the conductivity mass where a band isn't parabolic.", "Real 4f levels, which are left out, can lie within the gap, and then take the place of a band edge.", "Values are capped at 50 mₑ. A heavier mass is only rough, and the interpolation's noise can make it far too light.", "Coordinates of k are in the reciprocal axes of the conventional cell.", "The remaining notes are on the crystal's structure and ground state.", "Nd is calculated as trivalent, with its 4f electrons held in the core, so their moment and levels are left out. Its PAW file is pslibrary's, regenerated with an added f projector that was set by agreement with VASP.", "The gap in r²SCAN is usually too narrow, but the 4f levels that are left out, above all Pr's and Tb's, can really lie inside a wide gap, and make the real one narrower still."], "caution": "Some of these results are doubtful; see the notes after them.", "values": {"electron_mass_mₑ": 15, "electron_masses_by_direction_mₑ": {"along b": 11, "at 5° from the normal to the ab plane": 14, "at 5° from a": 31}, "electron_density_of_states_mass_mₑ": 13, "effective_density_of_conduction_states_at_300_K_per_cm3": 1.1e+21, "conduction_bottom_at": "near k = (0.04, 0.37, 0)", "distance_to_the_next_conduction_band_eV": 0.0, "hole_mass_mₑ": 16, "hole_masses_by_direction_mₑ": {"along c": 7.6, "along b": 18, "normal to the bc plane": "over 50"}, "hole_density_of_states_mass_mₑ": 11, "effective_density_of_valence_states_at_300_K_per_cm3": 9.5e+20, "valence_top_at": "Γ", "distance_to_the_next_valence_band_eV": 0.0}, "structure": {"cell": {"a": 8.568, "b": 7.186, "c": 10.7, "beta": 92.56}, "sites": [["K", "4e", 0.0638, 0.1469, 0.3437], ["Nd", "4e", 0.442, 0.6695, 0.6507], ["S", "4e", 0.2223, 0.6572, 0.4089], ["S", "4e", 0.3135, 0.1661, 0.6092], ["O", "4e", 0.1017, 0.5276, 0.3686], ["O", "4e", 0.1462, 0.1419, 0.6069], ["O", "4e", 0.1939, 0.7489, 0.5302], ["O", "4e", 0.2476, 0.6988, 0.8119], ["O", "4e", 0.3604, 0.1667, 0.188], ["O", "4e", 0.3709, 0.179, 0.482], ["O", "4e", 0.3756, 0.558, 0.437], ["O", "4e", 0.4004, 0.0107, 0.6767]], "relaxed_in": "r²SCAN", "starting_structure": "a measured one from the Crystallography Open Database"}, "ground_state": {"method": "r²SCAN", "program": "our DFT code", "energy_above_hull_meV_per_atom": 0, "magnetic_order_without_4f_moments": "none"}, "notes_on_the_results": {"notes": ["Holes, whose edge lies at Γ: 7.62 mₑ along c, 18.4 along b and over 180 normal to the bc plane, with a harmonic mean of 15.7. Their density-of-states mass, with all bands and valleys, is 11.3 mₑ. At the edge's own wavevector, the next band lies 0.06 eV lower. Among the states within 0.1 eV of the edge, that vertical distance falls to zero."], "on_the_method": {"known_error": "We have no test on bands as narrow as its electrons' and holes', whose masses depend strongly on the functional, and whose real carriers often hop as small polarons."}}, "run_times": {"this_property": ["Our DFT code, r²SCAN single point with band energies, 6 runs (48 atoms, 18 k-points): from 11 s (bands at 1 k-point) to 2.1 min (bands at 320 k-points) on 16 vCPUs (AMD EPYC), summing to 6.6 min.", "BoltzTraP2, band interpolation and Boltzmann transport (48 atoms, 16 bands, 287 irreducible k-points): 5 s on 4 vCPUs (AMD EPYC).", "Together these used 1.8 vCPU-hours."]}}